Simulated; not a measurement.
{"formula": "V3Fe2", "space_group": "P4/mmm", "property": "relaxed structure and formation energy", "method": {"name": "r²SCAN", "program": "dft", "known_error": "On magnetic metals in our tests, it missed measured formation enthalpies by 0.08 eV per atom and volumes by 2% on average. Its competing phases and elements may have used any of our builds. Put on one zero, their energies agreed within 0.13 meV per atom in nine of ten, but about one magnetic run in fifty ended in another state."}, "notes": ["A learned potential took the relaxation's first steps, and DFT finished it. No distortion of lower symmetry was looked for, except any that an order of spins or orbitals brings, so the crystal may be unstable against one.", "The hull is built from a list of measured and predicted phases of these elements, in the same method. Most of those were relaxed by a learned potential and then loosely by DFT, which in a few left the potential's cell as it was.", "In our tests the cohesive energies of 22 transition metals missed by 0.4 eV per atom on average, and a compound carries its elements' errors in proportion.", "The states at the Fermi level are averaged over about 0.1 eV.", "A label such as V1 counts that element's sites, in the structure's order.", "The formation energy is relative to bcc V and ferromagnetic bcc Fe.", "r²SCAN puts the magnetic metals Cr, Fe and Co too low in energy beside many of their compounds, so one that has been made can seem unstable, most of all where that element is among its competing phases. In our tests, the formation energies of CoSb, Co₂P, Zr₂Co, HfCo₂, FeGe, FeSi and Cr₃Si lay about 0.1 to 0.2 eV per atom above measured ones, but those of Pt's alloys with Cr or Fe (CrPt₃, FePt, FePt₃ and Fe₃Pt) lay about as far below.", "r²SCAN can give a metal moments that are too large, or that the real one lacks, and can choose the wrong order."], "values": {"formation_energy_eV_per_atom": -0.066, "energy_above_hull_meV_per_atom": 34, "cohesive_energy_eV_per_atom": 4.74, "band_gap_eV": 0.0, "states_at_fermi_level_per_eV_per_atom": 0.79, "unenhanced_sommerfeld_coefficient_mJ_per_K2_per_mol_of_atoms": 1.87, "density_g_per_cm3": 6.9, "volume_Å3_per_atom": 12.74, "magnetic_order": "ferrimagnetic", "kind_of_order_is_decided_in_this_method": true, "net_moment_μB_per_formula_unit": 1.33, "dimensions_of_bonding": 3, "is_polar": false, "nearest_neighbours_Å": {"V–Fe": 2.54, "V–V": 2.56}, "neighbours": {"V1": "8 Fe at 2.56 Å and 6 V (4 at 2.94 and 2 at 2.95 Å)", "V2": "12 V (8 at 2.56 and 4 at 2.94 Å) and 2 Fe at 2.95 Å", "V3": "8 Fe (4 at 2.54 and 4 at 2.55 Å) and 6 V (1 at 2.92, 4 at 2.94 and 1 at 2.95 Å)", "V4": "4 Fe at 2.54 Å and 10 V (4 at 2.56 and 6 at 2.92 to 3.00 Å)", "Fe1": "8 V (4 at 2.54 and 4 at 2.56 Å) and 6 Fe (1 at 2.93, 4 at 2.94 and 1 at 2.97 Å)", "Fe2": "9 V (4 at 2.54, 4 at 2.55 and 1 at 2.95 Å) and 5 Fe (1 at 2.93 and 4 at 2.94 Å)"}, "lowest_mixture_of_other_formulas": [{"formula": "V3Fe", "space_group": "P4/mmm", "share_of_atoms": 0.64, "formation_energy_eV_per_atom": -0.085, "structure_is_by_analogy": true}, {"formula": "VFe2", "space_group": "I4/mmm", "share_of_atoms": 0.36, "formation_energy_eV_per_atom": -0.127, "structure_is_by_analogy": true}], "energy_above_that_mixture_meV_per_atom": 34}, "structure": {"cell": {"a": 2.94, "c": 14.742}, "sites": [["V", "1a", 0, 0, 0], ["V", "1d", 0.5, 0.5, 0.5], ["V", "2g", 0, 0, 0.1998], ["V", "2g", 0, 0, 0.3981], ["Fe", "2h", 0.5, 0.5, 0.1009], ["Fe", "2h", 0.5, 0.5, 0.2996]], "relaxed_in": "r²SCAN", "before_relaxation": {"source": "a calculated one from the Alexandria database", "space_group": "P4/mmm", "cell": {"a": 2.902, "c": 14.419}, "sites": [["V", "1a", 0, 0, 0], ["V", "1d", 0.5, 0.5, 0.5], ["V", "2g", 0, 0, 0.1971], ["V", "2g", 0, 0, 0.3967], ["Fe", "2h", 0.5, 0.5, 0.0992], ["Fe", "2h", 0.5, 0.5, 0.2945]]}}, "notes_on_the_results": {"notes": ["Another structure of this formula, one built by analogy with a form of V₃Ni₂, in space group P2/m, lies 31 meV per atom above the crystal."]}, "run_times": {"relaxation_and_ground_state": ["The learned potential PET-OMat, first guess at the structure, which DFT may not use (10 atoms): 6 s on 4 vCPUs (AMD EPYC).", "r²SCAN single point, 2 runs (10 atoms, spin-polarised): 30 s (72 k-points) and 56 s (256 k-points, light settings) on 4 vCPUs (AMD EPYC).", "r²SCAN relaxation, 2 runs (10 atoms, 324 k-points, spin-polarised, 7 steps): 16 to 27 s each on 16 vCPUs (AMD EPYC).", "r²SCAN single point, 93 runs: from 10 s (10 atoms, 288 k-points, light settings) to 73 s (20 atoms, 144 k-points, spin-polarised, light settings) on 4 vCPUs, summing to 44 min.", "r²SCAN single point, 3 runs (spin-polarised): from 16 s (20 atoms, 144 k-points, light settings) to 32 s (20 atoms, 128 k-points, light settings) on 16 vCPUs (AMD EPYC), summing to 75 s.", "r²SCAN single point with band energies (10 atoms, 676 k-points, bands at 175 k-points, spin-polarised): 16 s on 16 vCPUs (AMD EPYC).", "Together these used 3.6 vCPU-hours."]}}